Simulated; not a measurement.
{"material": "Re₃B on ZnO(000-1)", "family": "contacts to zinc oxide and gallium oxide", "design": {"semiconductor": "ZnO", "face": "(000-1)", "contact": "Re3B"}, "name": "Re₃B on ZnO(000-1)", "semiconductor": "ZnO", "semiconductor_face": "(000-1)", "contact": "Re3B", "contact_structure": "relaxed from COD 1511311", "contact_space_group": "Cmcm", "spin": "none, so any magnetic order is left out", "terminating_element": null, "segregated_element": null, "method": "Periodic cells of alternating semiconductor and contact, each with two interfaces and its own orientation of the contact, which takes the strain. The learned potential PET-MAD chose each cell's endings and arrangement. Our DFT code then relaxed all but the semiconductor's middle in r²SCAN (PAW, 480 eV). A barrier joins r²SCAN's Fermi level to the bulk's HSE06 band edges through the electrostatic potential in that middle, with spin–orbit coupling in the valence edge. It is the named face's, and the interface energy is the mean of that face's and the opposite one's. The interface energy is against the bulk semiconductor and the strained contact, whose strain energy is the learned potential's, at the chemical potentials given, which are in the middle of any range that is left free, and against the pure element for any added atoms. That with no reservoir has each cell at the potentials that favour it least, of those that the two crystals allow. A relaxation has settled once its forces are under 0.12 eV/Å and the next step promises under 0.03 eV, or once they are under 0.35 eV/Å and two steps have gained under 0.03 eV.", "check_against_measurements": {"summary": "This method failed its comparison with measurements on such contacts. Against published electron barriers of 28 contacts on ZnO and β-Ga₂O₃, it was 0.57 eV off (root mean square), and 0.28 eV too low on average. The difference between two contacts was 0.75 eV off, which is worse than the 0.25 eV of predicting none, as it makes barriers vary with the metal far more than measured ones do. Compounds and interface energies are unchecked. That comparison came before the search was made to favour stoichiometric faces, and a rerun of most of its cases was still worse than predicting none. The calculated gaps of ZnO and β-Ga₂O₃ are only 2.50 and 4.19 eV, against a measured 3.35 (as quoted in Allen's thesis, University of Canterbury, 2008) and 4.88 (as quoted by Mock et al., Physical Review B 96, 245205, 2017), so hole barriers are probably too low. So these values are this method's, and aren't known to be a real contact's.", "properties": {}}, "notes": ["with one cell, the barrier is that of the arrangement found, and another search could give a different one", "on this polar face the barrier is rough, as the potential's slope in the semiconductor's middle is followed in a straight line to the face", "every interface is clean and at 0 K; the search lets the outer 3 to 4 Å of each crystal mix, which for a reactive metal can take up most or all of the contact, as that may be only 11 Å thick", "the search is short and can miss the lowest arrangement, and the barriers have no image lowering or band bending", "the k-mesh is shifted to leave out the zone's centre, so states at a band's very edge aren't sampled; a negative barrier means that the Fermi level lies in the band, and its size is rough", "VASP supplied the band edges' small steps from the k-mesh to the true extrema, and the spin–orbit shift", "in choosing the cells, any more or less O than a stoichiometric face has was priced at whichever end of the semiconductor's range of chemical potentials favours it least", "the search could add or remove outer atoms, so the element that meets the contact needn't be the one that usually ends this face"], "caution": "Some of these results are doubtful; see the notes after them.", "electron_barrier_eV": -0.18, "hole_barrier_eV": 2.67, "hse06_band_gap_eV": 2.5, "interface_energy_J_per_m2": 2.59, "interface_energy_with_no_reservoir_J_per_m2": 2.81, "values_are": "means over the cells", "cells_without_a_result": 0, "barrier_standard_error_eV": 0.27, "barrier_standard_error_is": "from the 0.27 eV by which such a contact's cells usually scatter", "chemical_potentials_against_the_elements_eV": {"Zn": -1.64, "O": -1.64, "Re": -0.15, "B": -0.45}, "cells": [{"contact_face": "(001)", "contact_strains_percent": [1.6, -0.9], "area_angstrom2": 54.5, "formula": "B22O54Re56Zn54", "electron_barrier_eV": -0.18, "hole_barrier_eV": 2.67, "interface_energy_J_per_m2": 2.59, "rough_electron_barrier_at_the_opposite_face_eV": 0.42, "k_mesh": [4, 4, 1], "largest_force_eV_per_angstrom": 0.113, "relaxation_settled": true, "thickest_mixed_layer_angstrom": 0.1, "contact_atoms": 78, "contact_atoms_over_3.6_angstrom_from_the_semiconductors": 54, "structure_from_the_learned_potential": {"lattice_angstrom": [[-3.239, 5.61, 0.0], [-6.478, -5.61, 0.0], [-3.859, -1.081, 41.54]], "species": ["Re", "Re", "Re", "Re", "B", "B", "B", "B", "Re", "Re", "Re", "Re", "Re", "Re", "Re", "Re", "Zn", "Zn", "Zn", "B", "O", "O", "Zn", "Zn", "O", "O", "O", "O", "Zn", "O", "Zn", "Zn", "O", "Zn", "Zn", "O", "O", "O", "O", "Zn", "Zn", "Zn", "Zn", "Zn", "Zn", "Zn", "Zn", "O", "O", "O", "O", "O", "O", "Zn", "Zn", "Zn", "Zn", "Zn", "Zn", "O", "O", "O", "O", "O", "O", "Zn", "Zn", "Zn", "Zn", "Zn", "Zn", "O", "O", "O", "O", "O", "O", "Zn", "Zn", "Zn", "Zn", "Zn", "Zn", "O", "O", "O", "O", "O", "O", "Zn", "Zn", "Zn", "Zn", "Zn", "Zn", "O", "O", "O", "O", "O", "O", "Zn", "Zn", "Zn", "Zn", "Zn", "Zn", "O", "O", "O", "O", "O", "O", "Zn", "Zn", "Zn", "Zn", "Zn", "O", "O", "O", "O", "O", "O", "Zn", "B", "B", "Re", "Re", "Re", "Re", "B", "B", "B", "Re", "Re", "Re", "Re", "Re", "Re", "Re", "Re", "B", "B", "B", "B", "Re", "Re", "Re", "Re", "Re", "Re", "Re", "Re", "Re", "Re", "Re", "Re", "B", "B", "B", "B", "Re", "Re", "Re", "Re", "Re", "Re", "Re", "Re", "Re", "Re", "Re", "Re", "B", "B", "B", "B", "Re", "Re", "Re", "Re", "Re", "Re", "Re", "Re"], "cartesian_positions_angstrom": [[-7.838, 1.508, -15.497], [-8.649, -1.285, -15.537], [-2.996, 1.51, -15.509], [-3.809, -1.292, -15.498], [-3.708, 3.298, -14.24], [-4.53, 0.466, -14.145], [-9.397, 0.458, -14.235], [-5.349, -2.352, -14.192], [-7.341, -3.269, -14.036], [-1.692, -0.432, -14.015], [-5.712, 2.372, -13.985], [-6.52, -0.443, -13.993], [-3.194, 1.633, -12.922], [-8.855, -1.231, -12.885], [-8.067, 1.546, -12.92], [-3.99, -1.262, -12.922], [-5.32, 2.487, -11.231], [-7.484, -3.042, -11.33], [-6.567, -0.145, -11.087], [-3.104, 3.625, -11.098], [-3.132, -1.82, -10.102], [-7.971, 1.005, -10.047], [-9.576, 0.241, -10.906], [-3.14, 0.059, -10.756], [-1.483, 0.972, -10.149], [-4.961, 0.814, -10.226], [-6.479, -1.876, -10.105], [-3.49, 3.333, -9.917], [-4.796, -2.688, -10.679], [-9.708, -0.005, -7.526], [-1.588, 0.975, -8.156], [-4.893, 0.946, -8.241], [-3.233, 0.047, -7.585], [-6.497, -1.855, -8.128], [-3.266, 3.708, -7.969], [-4.852, -2.778, -7.529], [-1.612, 2.812, -7.486], [-6.456, -0.002, -7.499], [-4.892, 2.765, -7.47], [-8.064, 0.94, -8.076], [-3.206, -1.851, -8.101], [-6.466, 0.003, -5.522], [-4.876, 2.791, -5.492], [-4.855, -2.793, -5.536], [-3.242, 0.014, -5.579], [-8.088, -2.809, -5.498], [0.002, 0.009, -5.518], [-8.092, 0.944, -4.917], [-3.244, -1.847, -4.918], [-6.473, -1.867, -4.906], [-4.848, 0.926, -4.902], [-3.242, 3.742, -4.917], [-1.624, 0.928, -4.917], [-8.097, 0.935, -2.929], [-3.239, -1.87, -2.929], [-6.478, -1.87, -2.929], [-4.858, 0.935, -2.929], [-3.239, 3.74, -2.929], [-1.619, 0.935, -2.929], [-6.478, 0.0, -2.296], [-4.858, 2.805, -2.296], [-4.858, -2.805, -2.296], [-3.239, 0.0, -2.296], [-8.097, -2.805, -2.296], [0.0, 0.0, -2.296], [-6.478, 0.0, -0.316], [-4.858, 2.805, -0.316], [-4.858, -2.805, -0.316], [-3.239, 0.0, -0.316], [-8.097, -2.805, -0.316], [0.0, 0.0, -0.316], [-8.097, 0.935, 0.316], [-3.239, -1.87, 0.316], [-6.478, -1.87, 0.316], [-4.858, 0.935, 0.316], [-3.239, 3.74, 0.316], [-1.619, 0.935, 0.316], [-8.097, 0.935, 2.296], [-3.239, -1.87, 2.296], [-6.478, -1.87, 2.296], [-4.858, 0.935, 2.296], [-3.239, 3.74, 2.296], [-1.619, 0.935, 2.296], [-6.478, 0.0, 2.929], [-4.858, 2.805, 2.929], [-4.858, -2.805, 2.929], [-3.239, 0.0, 2.929], [-8.097, -2.805, 2.929], [0.0, 0.0, 2.929], [-6.488, -0.011, 4.889], [-4.859, 2.791, 4.89], [-4.877, -2.796, 4.903], [-3.231, -0.0, 4.9], [-8.075, -2.816, 4.905], [-0.012, 0.001, 4.902], [-8.095, 0.938, 5.545], [-3.239, -1.88, 5.528], [-6.475, -1.853, 5.585], [-4.868, 0.922, 5.545], [-3.238, 3.731, 5.491], [-1.623, 0.927, 5.558], [-3.155, 3.674, 7.442], [-3.22, -1.898, 7.476], [-4.901, 0.894, 7.49], [-8.088, 0.931, 7.494], [-1.62, 0.982, 7.551], [-6.545, -1.848, 7.575], [-8.09, -2.813, 8.164], [-3.234, 5.565, 8.087], [-4.826, 2.786, 8.107], [-4.861, -2.792, 8.14], [-3.266, -0.033, 8.134], [-6.496, 0.044, 8.314], [-3.098, 5.372, 9.971], [-4.564, 2.75, 9.996], [-5.008, -2.85, 10.041], [-3.371, -0.11, 10.04], [-6.538, 0.179, 10.303], [-3.083, -2.061, 10.646], [-1.656, 0.479, 10.733], [-8.31, 0.973, 10.834], [-4.749, 1.009, 10.876], [-3.076, 3.628, 10.918], [-6.153, -1.602, 11.021], [-7.749, -2.662, 11.623], [-3.322, -2.068, 12.025], [-1.299, 0.474, 12.034], [-5.909, -4.464, 12.885], [-3.624, 3.943, 12.926], [-4.604, 1.218, 12.936], [-5.226, -1.676, 12.976], [-7.218, 2.146, 13.023], [-3.399, -0.562, 13.062], [-8.203, -0.75, 13.209], [-1.825, 0.404, 14.128], [-6.674, 0.396, 14.174], [-5.837, 3.282, 14.175], [-7.527, -2.476, 14.256], [-3.496, 2.402, 15.094], [-4.322, -0.372, 15.154], [-5.13, -3.195, 15.151], [-9.215, -0.374, 15.171], [-2.944, 0.722, 16.554], [-3.748, -2.085, 16.549], [-2.136, 3.52, 16.502], [-7.8, 0.709, 16.544], [-6.605, -1.169, 16.478], [-7.416, -3.971, 16.506], [-5.797, 1.629, 16.495], [-1.741, -1.138, 16.489], [-9.215, -0.385, 17.883], [-3.554, 2.442, 17.853], [-5.172, -3.18, 17.876], [-4.365, -0.369, 17.879], [-1.876, 0.399, 18.784], [-5.921, 3.204, 18.773], [-7.54, -2.407, 18.786], [-6.733, 0.399, 18.781], [-8.163, -0.69, 20.123], [-2.49, 2.115, 20.114], [-4.111, -3.494, 20.114], [-3.302, -0.689, 20.117], [-4.491, 1.193, 20.159], [-5.303, -1.619, 20.165], [-3.686, 3.988, 20.163], [-6.113, -4.424, 20.166], [-1.933, 0.42, 21.48], [-5.982, 3.224, 21.476], [-7.602, -2.386, 21.481], [-6.79, 0.421, 21.475], [-9.253, -0.363, 22.473], [-3.585, 2.438, 22.471], [-5.207, -3.17, 22.474], [-4.396, -0.363, 22.468], [-3.053, 0.753, 23.861], [-3.862, -2.051, 23.848], [-2.243, 3.558, 23.855], [-7.919, 0.759, 23.867], [-6.708, -1.13, 23.767], [-7.513, -3.938, 23.772], [-5.895, 1.667, 23.762], [-1.839, -1.129, 23.763], [-9.363, -0.327, 25.196], [-3.696, 2.484, 25.19], [-5.325, -3.114, 25.196], [-4.515, -0.325, 25.182]]}, "structure_relaxed_in_r2scan": {"lattice_angstrom": [[-3.239, 5.61, 0.0], [-6.478, -5.61, 0.0], [-4.01, -1.011, 41.539]], "species": ["Re", "Re", "Re", "Re", "B", "B", "B", "B", "Re", "Re", "Re", "Re", "Re", "Re", "Re", "Re", "Zn", "Zn", "Zn", "B", "O", "O", "Zn", "Zn", "O", "O", "O", "O", "Zn", "O", "Zn", "Zn", "O", "Zn", "Zn", "O", "O", "O", "O", "Zn", "Zn", "Zn", "Zn", "Zn", "Zn", "Zn", "Zn", "O", "O", "O", "O", "O", "O", "Zn", "Zn", "Zn", "Zn", "Zn", "Zn", "O", "O", "O", "O", "O", "O", "Zn", "Zn", "Zn", "Zn", "Zn", "Zn", "O", "O", "O", "O", "O", "O", "Zn", "Zn", "Zn", "Zn", "Zn", "Zn", "O", "O", "O", "O", "O", "O", "Zn", "Zn", "Zn", "Zn", "Zn", "Zn", "O", "O", "O", "O", "O", "O", "Zn", "Zn", "Zn", "Zn", "Zn", "Zn", "O", "O", "O", "O", "O", "O", "Zn", "Zn", "Zn", "Zn", "Zn", "O", "O", "O", "O", "O", "O", "Zn", "B", "B", "Re", "Re", "Re", "Re", "B", "B", "B", "Re", "Re", "Re", "Re", "Re", "Re", "Re", "Re", "B", "B", "B", "B", "Re", "Re", "Re", "Re", "Re", "Re", "Re", "Re", "Re", "Re", "Re", "Re", "B", "B", "B", "B", "Re", "Re", "Re", "Re", "Re", "Re", "Re", "Re", "Re", "Re", "Re", "Re", "B", "B", "B", "B", "Re", "Re", "Re", "Re", "Re", "Re", "Re", "Re"], "cartesian_positions_angstrom": [[-7.774, 1.506, -15.498], [-8.626, -1.31, -15.539], [-2.94, 1.491, -15.512], [-3.764, -1.318, -15.493], [-3.686, 3.286, -14.231], [-4.514, 0.453, -14.16], [-9.366, 0.444, -14.245], [-5.332, -2.37, -14.217], [-7.317, -3.288, -14.016], [-1.641, -0.438, -14.026], [-5.661, 2.354, -13.977], [-6.483, -0.471, -13.994], [-3.138, 1.592, -12.967], [-8.778, -1.248, -12.916], [-8.017, 1.529, -12.986], [-3.92, -1.292, -12.974], [-5.339, 2.5, -11.224], [-7.521, -3.014, -11.296], [-6.588, -0.142, -11.048], [-3.127, 3.63, -11.156], [-3.18, -1.812, -10.107], [-8.004, 1.015, -10.084], [-9.613, 0.274, -11.002], [-3.206, 0.073, -10.752], [-1.511, 0.963, -10.161], [-5.005, 0.834, -10.198], [-6.489, -1.876, -10.078], [-3.54, 3.376, -9.964], [-4.832, -2.682, -10.728], [-9.716, -0.002, -7.531], [-1.599, 0.97, -8.19], [-4.91, 0.949, -8.239], [-3.246, 0.046, -7.574], [-6.503, -1.853, -8.126], [-3.275, 3.715, -8.014], [-4.863, -2.781, -7.511], [-1.631, 2.808, -7.488], [-6.48, 0.003, -7.487], [-4.898, 2.776, -7.47], [-8.077, 0.949, -8.126], [-3.225, -1.853, -8.132], [-6.477, 0.004, -5.526], [-4.881, 2.794, -5.505], [-4.861, -2.794, -5.538], [-3.247, 0.015, -5.587], [-8.099, -2.809, -5.513], [-0.004, 0.009, -5.54], [-8.103, 0.943, -4.905], [-3.25, -1.846, -4.906], [-6.483, -1.869, -4.897], [-4.855, 0.927, -4.894], [-3.248, 3.745, -4.908], [-1.628, 0.928, -4.907], [-8.097, 0.935, -2.929], [-3.239, -1.87, -2.929], [-6.478, -1.87, -2.929], [-4.858, 0.935, -2.929], [-3.239, 3.74, -2.929], [-1.619, 0.935, -2.929], [-6.478, 0.0, -2.296], [-4.858, 2.805, -2.296], [-4.858, -2.805, -2.296], [-3.239, 0.0, -2.296], [-8.097, -2.805, -2.296], [0.0, 0.0, -2.296], [-6.478, 0.0, -0.316], [-4.858, 2.805, -0.316], [-4.858, -2.805, -0.316], [-3.239, 0.0, -0.316], [-8.097, -2.805, -0.316], [0.0, 0.0, -0.316], [-8.097, 0.935, 0.316], [-3.239, -1.87, 0.316], [-6.478, -1.87, 0.316], [-4.858, 0.935, 0.316], [-3.239, 3.74, 0.316], [-1.619, 0.935, 0.316], [-8.097, 0.935, 2.296], [-3.239, -1.87, 2.296], [-6.478, -1.87, 2.296], [-4.858, 0.935, 2.296], [-3.239, 3.74, 2.296], [-1.619, 0.935, 2.296], [-6.478, 0.0, 2.929], [-4.858, 2.805, 2.929], [-4.858, -2.805, 2.929], [-3.239, 0.0, 2.929], [-8.097, -2.805, 2.929], [0.0, 0.0, 2.929], [-6.478, -0.015, 4.892], [-4.85, 2.784, 4.892], [-4.868, -2.803, 4.908], [-3.224, -0.007, 4.903], [-8.065, -2.822, 4.911], [-0.0, -0.004, 4.905], [-8.085, 0.931, 5.541], [-3.228, -1.886, 5.522], [-6.466, -1.858, 5.574], [-4.859, 0.915, 5.543], [-3.23, 3.724, 5.479], [-1.615, 0.919, 5.549], [-3.145, 3.665, 7.437], [-3.196, -1.907, 7.477], [-4.877, 0.884, 7.498], [-8.065, 0.917, 7.501], [-1.599, 0.967, 7.552], [-6.523, -1.85, 7.578], [-8.073, -2.822, 8.133], [-3.215, 5.551, 8.067], [-4.806, 2.775, 8.107], [-4.841, -2.802, 8.115], [-3.244, -0.044, 8.129], [-6.471, 0.031, 8.306], [-3.058, 5.358, 9.963], [-4.536, 2.734, 10.007], [-4.976, -2.871, 10.024], [-3.329, -0.129, 10.045], [-6.495, 0.142, 10.323], [-3.065, -2.075, 10.649], [-1.606, 0.446, 10.709], [-8.251, 0.951, 10.781], [-4.708, 0.987, 10.867], [-3.088, 3.635, 10.936], [-6.126, -1.652, 11.005], [-7.737, -2.638, 11.655], [-3.289, -2.103, 12.03], [-1.226, 0.559, 11.998], [-5.894, -4.476, 12.918], [-3.628, 3.954, 12.961], [-4.576, 1.187, 12.952], [-5.181, -1.71, 13.015], [-7.187, 2.12, 12.993], [-3.348, -0.588, 13.06], [-8.174, -0.75, 13.227], [-1.785, 0.387, 14.158], [-6.623, 0.414, 14.187], [-5.802, 3.273, 14.204], [-7.485, -2.471, 14.28], [-3.464, 2.397, 15.076], [-4.3, -0.39, 15.163], [-5.091, -3.2, 15.194], [-9.201, -0.372, 15.172], [-2.945, 0.713, 16.605], [-3.745, -2.09, 16.613], [-2.163, 3.525, 16.557], [-7.794, 0.698, 16.586], [-6.606, -1.207, 16.485], [-7.426, -3.995, 16.51], [-5.787, 1.617, 16.476], [-1.73, -1.149, 16.481], [-9.222, -0.385, 17.9], [-3.56, 2.434, 17.865], [-5.185, -3.176, 17.9], [-4.373, -0.364, 17.896], [-1.865, 0.392, 18.788], [-5.928, 3.202, 18.778], [-7.532, -2.415, 18.78], [-6.719, 0.393, 18.767], [-8.167, -0.68, 20.078], [-2.502, 2.12, 20.085], [-4.115, -3.495, 20.088], [-3.317, -0.684, 20.089], [-4.513, 1.228, 20.185], [-5.324, -1.588, 20.194], [-3.7, 4.012, 20.188], [-6.133, -4.39, 20.207], [-1.992, 0.433, 21.472], [-6.034, 3.24, 21.475], [-7.658, -2.361, 21.489], [-6.849, 0.43, 21.474], [-9.306, -0.333, 22.474], [-3.631, 2.472, 22.485], [-5.256, -3.138, 22.472], [-4.44, -0.323, 22.476], [-3.14, 0.804, 23.886], [-3.975, -2.009, 23.869], [-2.338, 3.597, 23.888], [-8.02, 0.801, 23.885], [-6.79, -1.109, 23.743], [-7.591, -3.924, 23.736], [-5.982, 1.688, 23.74], [-1.94, -1.105, 23.74], [-9.479, -0.275, 25.218], [-3.835, 2.541, 25.216], [-5.457, -3.078, 25.223], [-4.622, -0.257, 25.199]]}}], "notes_on_the_results": {"notes": ["at electron barriers under 0.37 eV the Fermi level is inside r²SCAN's own conduction band, whose electrons may hold the barrier up", "the search could add or remove atoms at the chemical potentials given, as if from a reservoir, and the interface energy includes what that gained; had the two crystals been their only source, with pure elements left over, the same cells would give 2.81 J/m², or less if those elements reacted in turn"]}, "run_times": ["structure search with the learned potential PET-MAD, 2 runs (175 to 186 atoms): 806 to 821 s each on 16 vCPUs (AMD EPYC).", "r²SCAN relaxation in our DFT code (186 atoms): 690 s on 16 vCPUs (Intel Xeon).", "r²SCAN single point in our DFT code (186 atoms): 1,281 s on 16 vCPUs (Intel Xeon)."]}